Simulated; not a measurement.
{"formula": "W5Sb4", "space_group": "I4/m", "property": "optical response and colour of a metal", "method": {"name": "r²SCAN", "program": "dft", "known_error": "In our tests on 21 metals, its reflectance near 633 nm missed the measured one by 4 percentage points in the median, but by 19 to 28 in copper, TiN and AuAl₂, and in an earlier test by 38 in VN."}, "notes": ["The spectrum is that of independent particles, without local fields or spin–orbit coupling. The free electrons' damping isn't calculated, but taken as 0.1 eV. The transitions between bands are smeared by 0.1 eV, and their lifetimes, which would smooth peaks and dips, are left out.", "A reflectance is a flat surface's at normal incidence, and the colour is that of its mirror reflection in daylight. They and ε are means over polarisations. The film is free-standing and has that mean ε, and the sunlight is AM1.5G. The sphere is far smaller than the wavelength, and a value for a range is a mean over photon energy. The dip is the lowest clear local minimum from 390 to 750 nm, and its place is only rough.", "The lowest plasmon is taken as the first energy at which ε₁ rises through zero with an ε₂ under 2, or under 5 if that zero is sharp. The strongest peak of energy loss can lie far higher. Over 8 eV ε₁ often grazes zero, so the plasmon can be many eV wide, and another zero could have counted. Its energy hasn't been tested against measurement."], "caution": "The crystal's structure or ground state is in some doubt; see the notes after the results.", "structure": {"cell": {"a": 10.124, "c": 3.504}, "sites": [["W", "2a", 0, 0, 0], ["W", "8h", 0.3123, 0.3898, 0], ["Sb", "8h", 0.0644, 0.292, 0]], "relaxed_in": "r²SCAN", "starting_structure": "a guess, made by putting other elements into a known structure and scaling its cell"}, "values": {"unscreened_plasma_energy_of_free_electrons_eV": 3.09, "least_unscreened_plasma_energy_over_polarisations_eV": 2.69, "polarisation_of_plasmon_and_onset": "along c", "lowest_plasmon_eV": 20.49, "interband_onset_eV": null, "reflectance_percent": {"450 nm": 43, "550 nm": 43, "633 nm": 46, "650 nm": 47}, "permittivity_at_633_nm": {"ε1": 5.7, "ε2": 16}, "dip_in_reflectance": {"wavelength_nm": 490, "reflectance_percent": 42}, "interband_ε2": {"0.5 eV": 42, "0.75 eV": 48, "1 eV": 26, "1.25 eV": 21, "1.5 eV": 24, "2 eV": 15, "3 eV": 15, "5 eV": 14}, "colour_CIELAB": {"L*": 72, "a*": 2, "b*": 1, "C*": 2}, "sunlight_absorbed_by_an_opaque_piece_percent": 49, "daylight_through_a_10_nm_film_percent": 30, "width_of_hyperbolic_range_eV": 0.0, "absorption_of_a_small_sphere_in_water_um2_per_um3": {"400 to 700 nm": 11, "700 to 1350 nm": 5.2}, "mean_interband_ε2_from_800_to_2500_nm": 33}, "ground_state": {"method": "r²SCAN", "program": "dft", "energy_above_hull_meV_per_atom": 382, "magnetic_order": "none"}, "notes_on_the_results": {"notes": ["The free electrons' plasma energy is 3.09 eV (2.7 across c and 3.8 along c). The plasmon is given for light polarised along c, where the crystal conducts best. That polarisation's ε₁ first rises through zero at 0.93 eV, but with an ε₂ of 13 that is too damped to count as a plasmon. The lowest zero that is sharp, or has little loss, is the plasmon at 20.49 eV.", "Up to 8 eV, the mean ε₂ of the transitions between bands has local peaks of 59 at 0.6 eV and 18 at 3.8 eV. For light polarised along c, the ε₂ of the transitions between bands is already over 1 at 0.3 eV, the lowest energy that is looked at, so no onset is given. A clear window, in which it stays under 1 just above the plasmon, is looked for only where the plasmon lies under 5 eV.", "At 633 nm, depending on the polarisation, it reflects 47% across c and 44% along c, a contrast of 3 points.", "The absorption of a small sphere of it in water has no strong, clear peak between 0.5 and 5 eV, but rises to 34 μm² per μm³ by 5 eV. The sphere's plasmon needs ε₁ near −3.5 and a small ε₂.", "From 4.95 eV to 5.49 eV, ε₁ is negative for one polarisation and positive for another, and that is the widest of several such stretches. But to count as hyperbolic it has to be larger in size than ε₂ in both, and no such range is 0.05 eV wide. Within that stretch it comes nearest at 5.08 eV, where ε is 1.4 + 14i across c and −0.98 + 15i along c.", "The remaining notes are on the crystal's structure and ground state.", "Started from a learned potential's guess instead, DFT relaxes the crystal into another form, with space group I4/m and 21.52 Å³ per atom, which is 45 meV per atom lower, and which the energy above the hull doesn't count."]}, "run_times": {"this_property": ["r²SCAN single point with independent-particle optics (9 atoms, 324 k-points, 162-point k-mesh for the optics, 144 bands, k·p interpolation between the k-points): 1.8 min on 4 vCPUs (Intel Xeon)."]}}